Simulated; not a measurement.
{"formula": "SrCaZnP2", "space_group": "Cmc2_1", "property": "point defect", "of": {"defect": "interstitial H"}, "method": {"name": "HSE06 supercell at one k-point, with the atoms held where r²SCAN left them after a search in PBEsol, and corrected for its size", "program": "VASP 6.6.1, with our DFT code for the band gap and the permittivities, and pydefect 0.10.1 for the correction", "known_error": "Hydrogen's levels were 0.09 eV from measured ones on average in eight semiconductors."}, "notes": ["Charges from +1 to −1 were calculated, in a supercell of 50 atoms whose images lie 11.0 Å apart. There, at one mean-value k-point, away from Γ, VASP relaxed twelve defect structures with PBEsol, and then, with r²SCAN, the best at each charge that the defect held. A relaxation stops, often at its first step in the second functional, once it is predicted to gain under 4 meV more in the first or 8 meV in the second, and that gain is counted. One that runs out of steps may have up to 50 meV left. The size correction (after Kumagai and Oba) uses a static permittivity of 15.1 to 17.3 by axis.", "Only its likeliest places were calculated, so a lower one may have been missed. Only the nearest neighbours are listed, so longer bonds may be left out."], "values": {"host_band_gap_eV": 1.0, "stable_charges": [1, -1], "transition_levels": [{"charges": "+1/-1", "above_valence_band_eV": 0.83, "below_conduction_band_eV": 0.18}]}, "structure": {"cell": {"a": 4.075, "b": 16.369, "c": 7.348}, "sites": [["Sr", "4a", 0, 0.0315, 0], ["Ca", "4a", 0, 0.2065, 0.33], ["Zn", "4a", 0, 0.3789, 0.1061], ["P", "4a", 0, 0.171, 0.7285], ["P", "4a", 0, 0.4235, 0.7988]], "relaxed_in": "r²SCAN", "starting_structure": "a calculated one, made by putting other elements into a structure from the Materials Project or the Crystallography Open Database and relaxing it with the learned potential PET-OMat"}, "ground_state": {"method": "r²SCAN", "program": "our DFT code", "energy_above_hull_meV_per_atom": 62, "magnetic_order": "none"}, "notes_on_the_results": {"notes": ["VASP then ran HSE06 on three of the defect's structures and on the perfect cell, with the atoms held. Those are the states that were stable in r²SCAN or might become so, and the hybrid hasn't tested any other charge. The valence-band top is the perfect cell's highest level, moved by r²SCAN's step from its k-point to the true top, and the gap of 1.0 eV is HSE06's by our DFT code.", "As the Fermi level rises through the gap, the defect's charge goes from +1 to −1. (+1/−1) lies 0.83 eV above the valence-band top and 0.18 eV below the conduction-band bottom. It takes more than one electron at once (negative U), and there the charge 0 lies 0.15 eV higher by a hydrogen-like estimate.", "Counting from the valence-band top, the study from r²SCAN's energies, in the same gap, has (+1/−1) at 0.75 eV.", "At a charge of +1, it has 1 P at 1.46 Å. At a charge of −1, it has 1 Zn at 1.63 Å.", "The remaining notes are on the crystal's structure and ground state.", "The crystal lies 62 meV per atom above another structure of this formula, one from OQMD in space group Cmc2_1 too but with its atoms arranged differently.", "At its size, the gap in r²SCAN is typically 20 to 40% too narrow, by our tests, and can be under half the real one."]}, "run_times": {"this_property": ["Our DFT code, r²SCAN single point (10 atoms, 48 k-points): 10 s on 4 vCPUs (AMD EPYC).", "Our DFT code, HSE06 single point with band energies (10 atoms, 80 k-points, bands at 2 k-points): 1.7 min on 16 vCPUs (AMD EPYC).", "Our DFT code, r²SCAN single point with band energies (10 atoms, 80 k-points, bands at 4 k-points): 14 s on 4 vCPUs (AMD EPYC).", "Our DFT code, r²SCAN DFPT Γ-point phonons, permittivity and Born charges with their ground state (10 atoms, 120 k-points, 630-point k-mesh for the density and further k-points of its own for the field's response): 1.8 min on 16 vCPUs (AMD EPYC).", "pydefect, finite-size charge corrections, 14 runs: 2 to 4 s each on 4 vCPUs, summing to 40 s.", "Its runs, timed or not, include those on the perfect crystal, and the semilocal search for the defect's structures."]}}